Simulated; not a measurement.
{"series": "Ions by the loss of Me from GeMe₄₋ₙClₙ, in the gas", "what_changes": "the number of Me ligands that Cl replaces, n", "about": "These values are gathered from the members' own records, and the series may have further members that aren't given here. A pair of members is compared in the methods that have both. The methods disagree on it if two put it in opposite orders, each by more than any stated margin, and it's otherwise too close to tell if one is within that margin. Signs are counted likewise. A percentage is null where the mean size is within the margin. Agreement between methods doesn't show that they're right.", "quantities": [{"quantity": "the threshold at 0 K of dissociative attachment, with the electron on what is lost, in eV", "methods_and_checks": ["A threshold is the least energy that an electron has to bring for the parts at rest, with no barrier or resonance calculated, and a negative one means that the step gives out energy. Single points in PySCF, in a triple-zeta basis with diffuse functions (quadruple zeta for CCSD(T)), on ωB97X-D3(BJ) structures, with a shared spin–orbit shift and, unless the value is vertical, zero-point energy. A member may never have been made. Each ion has the lowest form that any start reached. Other isomers weren't searched for, and may lie lower. Thresholds of attachment aren't checked against measurements."], "members": [{"member": "e⁻ + GeMe4 → GeMe3 + CH3⁻", "ωB97M-V": 3.39, "PBE0-D3(BJ)": 3.42, "r²SCAN-D4": 3.3, "B2GP-PLYP-D3(BJ)": 3.45, "CCSD(T)": 3.43}, {"member": "e⁻ + GeMe3Cl → GeMe2Cl + CH3⁻", "ωB97M-V": 3.35, "PBE0-D3(BJ)": 3.39, "r²SCAN-D4": 3.26, "B2GP-PLYP-D3(BJ)": 3.42, "CCSD(T)": 3.42}, {"member": "e⁻ + GeMe2Cl2 → GeMeCl2 + CH3⁻", "ωB97M-V": 3.32, "PBE0-D3(BJ)": 3.35, "r²SCAN-D4": 3.21, "B2GP-PLYP-D3(BJ)": 3.4, "CCSD(T)": 3.39}, {"member": "e⁻ + GeMeCl3 → GeCl3 + CH3⁻", "ωB97M-V": 3.29, "PBE0-D3(BJ)": 3.32, "r²SCAN-D4": 3.19, "B2GP-PLYP-D3(BJ)": 3.38, "CCSD(T)": 3.38}], "agreement": {"margin": 0.05, "all methods": {"on_each_member's_sign": {"agree": 4, "disagree": 0}, "on_each_pair's_order": {"agree": 0, "disagree": 0, "too_close_to_tell": 6}}, "PBE0-D3(BJ) against ωB97M-V": {"on_each_member's_sign": {"agree": 4, "disagree": 0}, "on_each_pair's_order": {"agree": 3, "disagree": 0, "too_close_to_tell": 3}, "mean_difference": 0.0325, "mean_absolute_difference_as_percent_of_the_mean_size": 1.0, "mean_absolute_difference_in_changes_between_members_as_percent_of_their_mean_size": 9.1}, "r²SCAN-D4 against ωB97M-V": {"on_each_member's_sign": {"agree": 4, "disagree": 0}, "on_each_pair's_order": {"agree": 3, "disagree": 0, "too_close_to_tell": 3}, "mean_difference": -0.0975, "mean_absolute_difference_as_percent_of_the_mean_size": 2.9, "mean_absolute_difference_in_changes_between_members_as_percent_of_their_mean_size": 21.2}, "B2GP-PLYP-D3(BJ) against ωB97M-V": {"on_each_member's_sign": {"agree": 4, "disagree": 0}, "on_each_pair's_order": {"agree": 1, "disagree": 0, "too_close_to_tell": 5}, "mean_difference": 0.075, "mean_absolute_difference_as_percent_of_the_mean_size": 2.2, "mean_absolute_difference_in_changes_between_members_as_percent_of_their_mean_size": 30.3}, "CCSD(T) against ωB97M-V": {"on_each_member's_sign": {"agree": 4, "disagree": 0}, "on_each_pair's_order": {"agree": 0, "disagree": 0, "too_close_to_tell": 6}, "mean_difference": 0.0675, "mean_absolute_difference_as_percent_of_the_mean_size": 2.0, "mean_absolute_difference_in_changes_between_members_as_percent_of_their_mean_size": 45.5}}}, {"quantity": "the threshold at 0 K of dissociative ionisation, in eV", "methods_and_checks": ["A threshold is the least energy that an electron has to bring for the parts at rest, with no barrier or resonance calculated, and a negative one means that the step gives out energy. Single points in PySCF, in a triple-zeta basis with diffuse functions (quadruple zeta for CCSD(T)), on ωB97X-D3(BJ) structures, with a shared spin–orbit shift and, unless the value is vertical, zero-point energy. A member may never have been made. Each ion has the lowest form that any start reached. Other isomers weren't searched for, and may lie lower. The check that follows covers only the members that are marked as within it. On 16 measured thresholds of dissociative ionisation (of halomethanes, three hydrides and three carbonyls), ωB97M-V is off by a mean of 0.25 eV (2.1%), which passes the limit of 3% that was set beforehand, as do its trends."], "members": [{"member": "e⁻ + GeMe4 → GeMe3⁺ + CH3 + 2 e⁻", "ωB97M-V": 9.68, "PBE0-D3(BJ)": 9.61, "r²SCAN-D4": 9.53, "B2GP-PLYP-D3(BJ)": 9.65, "CCSD(T)": 9.81}, {"member": "e⁻ + GeMe3Cl → GeMe2Cl⁺ + CH3 + 2 e⁻", "ωB97M-V": 10.3, "PBE0-D3(BJ)": 10.23, "r²SCAN-D4": 10.13, "B2GP-PLYP-D3(BJ)": 10.26, "CCSD(T)": 10.41}, {"member": "e⁻ + GeMe2Cl2 → GeMeCl2⁺ + CH3 + 2 e⁻", "ωB97M-V": 11.02, "PBE0-D3(BJ)": 10.95, "r²SCAN-D4": 10.83, "B2GP-PLYP-D3(BJ)": 10.98, "CCSD(T)": 11.09}, {"member": "e⁻ + GeMeCl3 → GeCl3⁺ + CH3 + 2 e⁻", "ωB97M-V": 11.83, "PBE0-D3(BJ)": 11.78, "r²SCAN-D4": 11.65, "B2GP-PLYP-D3(BJ)": 11.79, "CCSD(T)": 11.87}], "agreement": {"margin": 0.05, "all methods": {"on_each_member's_sign": {"agree": 4, "disagree": 0}, "on_each_pair's_order": {"agree": 6, "disagree": 0}}, "PBE0-D3(BJ) against ωB97M-V": {"on_each_member's_sign": {"agree": 4, "disagree": 0}, "on_each_pair's_order": {"agree": 6, "disagree": 0}, "mean_difference": -0.065, "mean_absolute_difference_as_percent_of_the_mean_size": 0.6, "mean_absolute_difference_in_changes_between_members_as_percent_of_their_mean_size": 0.8}, "r²SCAN-D4 against ωB97M-V": {"on_each_member's_sign": {"agree": 4, "disagree": 0}, "on_each_pair's_order": {"agree": 6, "disagree": 0}, "mean_difference": -0.172, "mean_absolute_difference_as_percent_of_the_mean_size": 1.6, "mean_absolute_difference_in_changes_between_members_as_percent_of_their_mean_size": 1.8}, "B2GP-PLYP-D3(BJ) against ωB97M-V": {"on_each_member's_sign": {"agree": 4, "disagree": 0}, "on_each_pair's_order": {"agree": 6, "disagree": 0}, "mean_difference": -0.0375, "mean_absolute_difference_as_percent_of_the_mean_size": 0.4, "mean_absolute_difference_in_changes_between_members_as_percent_of_their_mean_size": 0.4}, "CCSD(T) against ωB97M-V": {"on_each_member's_sign": {"agree": 4, "disagree": 0}, "on_each_pair's_order": {"agree": 6, "disagree": 0}, "mean_difference": 0.0875, "mean_absolute_difference_as_percent_of_the_mean_size": 0.8, "mean_absolute_difference_in_changes_between_members_as_percent_of_their_mean_size": 4.3}}}, {"quantity": "the threshold at 0 K of dissociative attachment, with the electron on what remains, in eV", "methods_and_checks": ["A threshold is the least energy that an electron has to bring for the parts at rest, with no barrier or resonance calculated, and a negative one means that the step gives out energy. Single points in PySCF, in a triple-zeta basis with diffuse functions (quadruple zeta for CCSD(T)), on ωB97X-D3(BJ) structures, with a shared spin–orbit shift and, unless the value is vertical, zero-point energy. A member may never have been made. Each ion has the lowest form that any start reached. Other isomers weren't searched for, and may lie lower. Thresholds of attachment aren't checked against measurements."], "members": [{"member": "e⁻ + GeMe4 → GeMe3⁻ + CH3", "ωB97M-V": 2.22, "PBE0-D3(BJ)": 2.24, "r²SCAN-D4": 2.04, "B2GP-PLYP-D3(BJ)": 2.24, "CCSD(T)": 2.22}, {"member": "e⁻ + GeMe3Cl → GeMe2Cl⁻ + CH3", "ωB97M-V": 1.36, "PBE0-D3(BJ)": 1.41, "r²SCAN-D4": 1.22, "B2GP-PLYP-D3(BJ)": 1.4, "CCSD(T)": 1.41}, {"member": "e⁻ + GeMe2Cl2 → GeMeCl2⁻ + CH3", "ωB97M-V": 0.46, "PBE0-D3(BJ)": 0.51, "r²SCAN-D4": 0.33, "B2GP-PLYP-D3(BJ)": 0.51, "CCSD(T)": 0.53}, {"member": "e⁻ + GeMeCl3 → GeCl3⁻ + CH3", "ωB97M-V": -0.53, "PBE0-D3(BJ)": -0.49, "r²SCAN-D4": -0.66, "B2GP-PLYP-D3(BJ)": -0.47, "CCSD(T)": -0.42}], "agreement": {"margin": 0.05, "all methods": {"on_each_member's_sign": {"agree": 4, "disagree": 0}, "on_each_pair's_order": {"agree": 6, "disagree": 0}}, "PBE0-D3(BJ) against ωB97M-V": {"on_each_member's_sign": {"agree": 4, "disagree": 0}, "on_each_pair's_order": {"agree": 6, "disagree": 0}, "mean_difference": 0.04, "mean_absolute_difference_as_percent_of_the_mean_size": 3.5, "mean_absolute_difference_in_changes_between_members_as_percent_of_their_mean_size": 1.1}, "r²SCAN-D4 against ωB97M-V": {"on_each_member's_sign": {"agree": 4, "disagree": 0}, "on_each_pair's_order": {"agree": 6, "disagree": 0}, "mean_difference": -0.145, "mean_absolute_difference_as_percent_of_the_mean_size": 12.7, "mean_absolute_difference_in_changes_between_members_as_percent_of_their_mean_size": 1.7}, "B2GP-PLYP-D3(BJ) against ωB97M-V": {"on_each_member's_sign": {"agree": 4, "disagree": 0}, "on_each_pair's_order": {"agree": 6, "disagree": 0}, "mean_difference": 0.0425, "mean_absolute_difference_as_percent_of_the_mean_size": 3.7, "mean_absolute_difference_in_changes_between_members_as_percent_of_their_mean_size": 1.4}, "CCSD(T) against ωB97M-V": {"on_each_member's_sign": {"agree": 4, "disagree": 0}, "on_each_pair's_order": {"agree": 6, "disagree": 0}, "mean_difference": 0.0575, "mean_absolute_difference_as_percent_of_the_mean_size": 5.0, "mean_absolute_difference_in_changes_between_members_as_percent_of_their_mean_size": 3.8}}}]}